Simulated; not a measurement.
{"formula": "NiPtSbO6", "space_group": "P4_2nm", "property": "Mössbauer parameters", "of": {"nucleus": "121Sb"}, "method": {"name": "r²SCAN", "program": "dft", "known_error": "In our tests its isomer shifts missed 16 measured ones by 0.5 mm/s on average, and its quadrupole couplings missed 83 measured ones of various elements, three of them Sb's, by 10% in the median."}, "notes": ["The parameters are for atoms at rest. Velocities are for the γ ray of 37.13 keV. They are calculated without the U, on the structure and in the magnetic order that r²SCAN+U gave. The coupling is eQVzz, for the ground level's tabulated quadrupole moment Q of −543 mb (Stone, IAEA, INDC(NDS)-0833, 2021).", "The hyperfine field rests on the calculated magnetic order, leaves out its orbital and dipolar parts, and isn't given as a value. At Sb in Pd₂MnSb it was 15% too large (Phys. Rev. C 13, OSTI 7362589).", "The isomer shift is against InSb, from the density at the nucleus by a straight line that is fitted to the measured shifts of 16 sites. In our tests that line put InSb itself at +0.47 mm/s, and not at zero. How well it ranks similar crystals hasn't been tested.", "Spin–orbit coupling is left out, which can move the gradients at and beside Pt and Sb. In our tests it moved some heavy elements' by next to nothing, and Bi's in Bi₂Se₃ by over half.", "The gradients are those of the magnetic state, whose order, uneven filling of the orbitals or slight distortion can give a site a gradient or an asymmetry that the structure's symmetry forbids.", "The remaining notes are on the crystal's structure and ground state.", "r²SCAN+U can choose the wrong magnetic order, or give one to a crystal that really has none."], "caution": "The crystal's structure or ground state is in some doubt; see the notes after the results.", "values": {"sites": {"Sb": {"isomer_shift_mm_per_s": 7.17, "quadrupole_coupling_mm_per_s": -2.45, "Vzz_1e21_V_per_m2": 5.59, "asymmetry": 0.39, "Vzz_axis": "at right angles to c", "contact_hyperfine_field_T": null}}}, "structure": {"cell": {"a": 4.59, "c": 9.316}, "sites": [["Ni", "2a", 0, 0, 0], ["Pt", "2a", 0, 0, 0.3346], ["Sb", "2a", 0, 0, 0.6686], ["O", "4c", 0.1913, 0.1913, 0.5005], ["O", "4c", 0.1936, 0.1936, 0.1694], ["O", "4c", 0.198, 0.198, 0.8333]], "relaxed_in": "r²SCAN+U (U = 2.4 eV on Ni)", "starting_structure": "a calculated one from the Alexandria database"}, "ground_state": {"method": "r²SCAN+U", "program": "dft", "energy_above_hull_meV_per_atom": 30, "magnetic_order": "ferromagnetic"}, "notes_on_the_results": {"notes": ["At Sb the calculation gives a contact hyperfine field of +10.7 T, counted as positive along the crystal's net spin moment.", "By Löwdin's projections, Sb's valence shell holds 1.03 s and 1.74 p electrons, of which the p orbital along the axis of Vzz holds 0.57 electrons, and the two across it 0.58 each on average. These counts move charge from anions to cations, so they compare only between sites with like neighbours, and to about 0.03 electron. In our tests an imbalance of under 0.2 electron followed the gradient poorly. In a few test crystals an s electron was worth about −19 mm/s of shift, and a p electron +1.", "The remaining notes are on the crystal's structure and ground state.", "The electrons with a U may settle in several states, and this is the lowest that a search found in this cell.", "The crystal comes out as a metal with its U, which suits insulators: a U favours moments, and an order of charges or orbitals that would open a gap can be missed."]}, "run_times": {"this_property": ["r²SCAN single point (18 atoms, 75 k-points, spin-polarised): 27 s on 4 vCPUs (AMD EPYC).", "r²SCAN single point, 2 runs (18 atoms, 486 k-points, spin-polarised): 67 to 69 s each on 16 vCPUs (AMD EPYC).", "r²SCAN single point with electric field gradients, 2 runs (18 atoms, spin-polarised): 71 s (486 k-points) and 93 s (968 k-points) on 16 vCPUs (AMD EPYC).", "Together these used 82 vCPU-minutes."]}}